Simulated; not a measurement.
{"material": "amorphous Sn₇₀Ge₃₀ oxide", "nominal_atomic_percent": {"Ge": 10.0, "O": 66.67, "Sn": 23.33}, "how_its_cells_were_made": "The learned potential PET-MAD-S 1.6 cooled 6 melts of about 100 atoms (starting temperature 3400 to 3600 K) at 75 to 80 K/ps, with its pressure corrected to DFT's, to 45% of their starting temperature, and then to 300 K in a few ps. VASP, in r²SCAN+rVV10 without spin, then relaxed each glass's atoms and volume at 0 K. Springs kept the hot anions from pairing. So fast a quench leaves more disorder than a real glass has, and the composition may really crystallise or unmix.", "cell": "Number 4 of 6. One cell's values scatter about the glass's.", "atoms_in_the_cell": {"Ge": 10, "O": 66, "Sn": 23}, "structure": {"method": "A learned potential's quench, last relaxed in r²SCAN+rVV10 by our DFT code.", "cubic_cell_side_angstrom": 10.695, "positions_angstrom": {"Ge": [[0.25, 0.29, 4.92], [10.09, 6.65, 7.89], [5.4, 2.02, 3.54], [9.07, 1.59, 6.69], [6.92, 5.92, 3.1], [5.35, 4.25, 0.87], [0.55, 8.4, 2.99], [6.3, 8.45, 4.77], [4.8, 7.02, 0.3], [5.73, 10.07, 10.09]], "O": [[2.02, 2.39, 7.83], [7.48, 3.86, 8.65], [1.78, 2.45, 1.78], [9.7, 3.17, 7.64], [0.24, 8.31, 1.31], [9.99, 4.54, 1.33], [9.36, 5.87, 9.6], [4.67, 8.57, 4.09], [2.34, 4.23, 5.61], [3.3, 6.41, 4.97], [2.91, 1.59, 10.06], [5.32, 3.15, 10.17], [9.82, 0.71, 8.23], [4.64, 2.91, 2.01], [2.83, 7.84, 7.1], [6.02, 8.48, 0.02], [9.14, 0.19, 5.3], [2.23, 8.48, 3.51], [5.21, 5.31, 3.65], [7.42, 1.18, 7.4], [6.33, 0.75, 4.62], [3.78, 0.04, 6.05], [4.15, 5.48, 1.22], [9.64, 1.79, 2.74], [8.35, 2.66, 5.44], [7.34, 0.05, 9.67], [6.37, 4.72, 6.25], [1.2, 9.72, 5.64], [6.06, 9.28, 6.33], [0.41, 7.08, 6.41], [2.19, 10.51, 1.44], [8.28, 2.65, 0.04], [7.04, 2.11, 2.76], [2.04, 5.39, 2.89], [6.91, 4.61, 1.62], [1.63, 10.17, 8.66], [8.47, 6.84, 2.07], [4.26, 0.67, 3.08], [10.63, 7.01, 3.8], [3.68, 7.9, 1.36], [5.27, 0.61, 0.47], [0.75, 7.47, 8.98], [2.8, 4.36, 10.06], [8.71, 8.32, 10.6], [4.88, 10.04, 8.58], [10.49, 0.32, 0.02], [9.62, 8.6, 7.91], [3.82, 7.23, 9.45], [1.13, 6.01, 0.3], [7.46, 9.19, 3.68], [6.03, 7.18, 2.12], [4.24, 4.69, 7.7], [8.13, 4.7, 3.69], [10.42, 9.99, 3.28], [1.61, 0.84, 3.89], [0.41, 2.99, 10.15], [0.75, 5.09, 8.08], [4.78, 2.76, 5.0], [7.03, 6.86, 4.68], [6.16, 7.21, 7.76], [5.89, 5.73, 10.22], [0.16, 1.71, 6.01], [10.46, 4.58, 5.31], [8.03, 10.45, 1.61], [8.62, 5.9, 7.18], [5.16, 1.93, 8.02]], "Sn": [[5.61, 0.66, 6.49], [1.46, 4.29, 1.19], [4.59, 8.32, 7.67], [7.51, 8.55, 1.61], [0.52, 0.75, 1.91], [3.51, 1.26, 1.25], [3.77, 6.81, 3.02], [1.26, 5.91, 4.81], [9.94, 6.72, 0.67], [9.44, 3.87, 9.53], [1.08, 8.81, 7.39], [8.08, 0.45, 3.51], [9.26, 9.87, 9.49], [3.15, 10.11, 4.29], [0.83, 3.52, 6.7], [8.49, 3.36, 2.06], [6.23, 5.35, 8.21], [4.4, 4.67, 5.49], [2.16, 6.09, 9.22], [6.85, 2.05, 9.28], [1.01, 1.22, 9.26], [3.66, 3.02, 8.83], [8.39, 4.61, 5.69]]}}, "density": {"method": "The volume that VASP's r²SCAN+rVV10 gave after the learned potential's quench.", "known_error": "It was 4% from the measured density (root mean square) in 45 oxide glasses and dense films.", "g_per_cm3": 6.13}, "thermal_conductivity": {"method": "Calculated by the harmonic theory of Allen and Feldman, in r²SCAN+rVV10 without spin, by our plane-wave PAW DFT code. That relaxed the cell's atoms again at its volume, to 0.003 eV/Å, and found its force constants by perturbation theory, at 500 eV and Γ. They were interpolated to 4×4×4 wavevectors, with the long-ranged forces of the Born charges. A mode's diffusivity sums its couplings to the others by the heat flux, and we gave that sum's delta function a Gaussian's standard deviation of 1.2 meV, which is four spacings of the lower half of the modes. The modes have Bose–Einstein statistics, and the structure is frozen at every temperature. Anharmonicity, the long free paths of sound waves, any electrons' heat and a film's interfaces are left out.", "known_error": "It usually reads low, and it failed its check on films. For about 55 bulk oxide glasses at room temperature, it gave a median 0.8 of the measured value, and 0.65 to 1.1 for eight in ten. About a quarter of those were measured as diffusivities, which we multiplied by our own heat capacities. For 19 oxide and nitride films the median was 0.8 too, but that range was 0.5 to 1.6, and it predicted the changes between one laboratory's films no better than assuming none. In–Zn and In–Ga–Zn oxides read 0.45 to 0.75, and no oxide of Hf or Zr could be checked. Other temperatures are nearly unchecked, and the cold values can be much lower still, as Si₃N₄'s was at 100 K.", "at_300_k_w_per_m_k": 0.785, "along_x_y_and_z_at_300_k_w_per_m_k": [0.765, 0.814, 0.777], "by_temperature_w_per_m_k": {"100 K": 0.415, "150 K": 0.561, "200 K": 0.663, "250 K": 0.735, "300 K": 0.785, "400 K": 0.848, "500 K": 0.882, "600 K": 0.903}}, "dielectric_response": {"method": "Perturbation theory in r²SCAN+rVV10 by our DFT code, on a shifted 2×2×2 mesh, with the ions' part from the harmonic modes at Γ. One soft mode can dominate that part in a cell.", "known_error": "These weren't themselves checked against measurements. In 356 oxide cells both constants were a median 2% above those of a method in VASP, whose static constant erred by about 25% against measured oxides. That one was 1.6 to 1.8 times too high for five of nine films with much La or Zr, and only 0.4 to 0.6 of the four highest measured constants, those of Nb₂O₅, SrTa₂O₆, LaLuO₃ and a bismuth borate.", "electronic_dielectric_constant": 4.12, "static_dielectric_constant": 16.3, "mean_born_charges_e": {"Ge": 3.76, "O": -2.02, "Sn": 4.17}}, "run_times": ["r²SCAN+rVV10 relaxation, perturbation theory with a field and Allen–Feldman sums in our DFT code (99 atoms): 654 s on 16 vCPUs (AMD EPYC)."]}